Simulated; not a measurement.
{"defect": "Zn in place of Al", "place": "0.9 Å into the amorphous Al₂O₃ from interface 1, amorphous InGaZnO₄ under amorphous Al₂O₃", "stack": "amorphous Al₂O₃ on amorphous InGaZnO₄", "series": ["Zn on the Al site of amorphous Al₂O₃ in a stack of amorphous Al₂O₃ on amorphous InGaZnO₄, by its depth at interface 1, amorphous InGaZnO₄ under amorphous Al₂O₃"], "model": "The clean cell has 270 atoms and is 11.0 × 11.0 Å in the plane. It repeats 14 Å of amorphous InGaZnO₄ and 11 Å of amorphous Al₂O₃, with no vacuum. The periodic stack has 14 Å of amorphous InGaZnO₄ and 11 Å of amorphous Al₂O₃, with two abrupt interfaces and no hydrogen. Both glasses were melted and quenched together, with walls to keep their cations from mixing, on the learned potential NEP89, and then annealed on the learned potential PET-MAD, while a restraint kept the layers from polarising along the normal. This one was chosen from 8 that r²SCAN relaxed, by their energies, gaps, built-in fields and odd coordinations. r²SCAN aged it by keeping whichever of 630 local disturbances lowered it, and relaxed its atoms and its period at a fixed area. The disorder of so small a cell leaves a built-in field of about 0.4 V/nm in the amorphous InGaZnO₄, in r²SCAN. It is one model of many possible local structures.", "method": "Plane-wave PAW DFT in our DFT code, with waves that fade out about a cutoff of 510 eV and end at 561, the one k-point (¼, ¼, ¼) and 0.01 eV of Gaussian smearing. The meta-GGA r²SCAN and the screened hybrid HSE06 each relaxed all the atoms, at a fixed lattice. The learned potential PET-MAD, which knows no charge, relaxed 52 starts near this site and proposed 20 forms. Rough neutral single points, and then the relaxed states' orbitals, suggested which charges could be stable with the Fermi level between about 0.0 and 4.2 eV on HSE06's scale below. No charge past ±4 was tried, nor past ±2 in a cell that differs from the clean one only by an O atom or an added H. r²SCAN relaxed the likeliest forms, and some that were built by rule, with the charge +1, 0 or −1. In each charge that it held, it also relaxed any new form among the lowest two that another learned potential found from those forms and 32 or more distortions. That search had two rounds, whose starts and forms are counted together, repeats included. The second had more and other distortions, and handed up to twice as many forms to r²SCAN. HSE06 relaxed the lowest of them and further starts, with the charge +1, 0 or −1. Each charge's lowest state was then solved again, in every functional, with a free spin and a search for lower electronic states. A charge counts only if it stays at the defect. Its periodic images are removed by this study's own solution of Komsa and Pasquarello's model, with a Gaussian charge and a fitted dipole between layers of calculated permittivity, lined up at the far atoms. As a check, HSE06 relaxed each state again in a cell of twice the area, without that search. A layer's band edges are calculated apart, in the same functional on a k-mesh, and lined up by the potential at its inner atoms. They are the bulk material's, and lack a thin layer's confinement, though a monolayer's are those of the lone sheet. A crystal's have r²SCAN's shift from spin–orbit coupling, which nothing else has, and a glass's lie in the tails of its bands. No energy has vibrations or temperature.", "known_errors": "Against 10 measured levels of dangling bonds at Si and SiC under SiO₂, HSE06 was 0.58 eV off on average (28% of the gap). That failed our check, as it did no better between like cases than predicting no change. On Si its +1/0 levels were on average 0.31 eV too low (28%), and its 0/−1 levels 0.13 eV too high (12%). On SiC those of a C adatom over a second-layer C, which may not be the measured centre, were 2.01 eV too high (62%). Against 46 measured levels of main-group defects in bulk crystals, placed in the middle of such stacks' channels, HSE06 gave a value for 43, and was 0.13 eV off on average (7% of the gap). That missed our marks, but beat predicting no change between like cases. Against 24 measured levels of transition metals placed likewise, HSE06 was 0.18 eV off on average (13% of the gap). That passed our check. Against 9 measured levels in insulators, which are less surely assigned, HSE06 gave a value for 7, and was 0.54 eV off on average (8% of the insulator's calculated gap), mostly too low. That missed our marks, but beat predicting no change between like cases. Against 36 measured valence offsets at insulators, HSE06 was 0.73 eV off on average (36% of their size), mostly too low. That missed our marks, but beat predicting no change between like cases. HSE06's isotropic hyperfine couplings were a median of 22% from 9 measured ones. That missed our marks, but beat predicting no change between like cases. This stack's HSE06 barrier for holes from amorphous InGaZnO₄ into amorphous Al₂O₃, as a mean over its interfaces, is 1.21 eV (127%) under one laboratory's measurement, and has the opposite sign, so which side's band edge is the higher is probably wrong here. A 4×4 k-mesh moved r²SCAN's formation energies of seven defects by up to 0.03 eV (about 1%) in a stack on Si that is 12 Å wide, and a Si vacancy's by 0.18 eV (about 5%) in one of 11 Å. The search for forms had one round unless the method says two, and it can miss a lower one, above all in a glass. After one round, a harder search put some charge over 0.1 eV lower in r²SCAN in 18 of 70 random defects, by 0.55 eV on average (19% of those formation energies) and up to 1.3. After two, a third round did so in 8 of 50 others, by 0.47 eV on average (23% of those formation energies) and up to 1.0. A state with fewer than two unpaired electrons had our DFT code's light search for lower electronic states, and its standard one lowered none of 180 such states. In 139 defects, VASP's r²SCAN levels on the same structures differed by 0.02 eV on average (0.8% of the first layer's HSE06 gap).", "notes": ["In HSE06 these atoms have left their sites in the clean stack, by up to 1.8 Å: in charge +1 and 0, O105. The energies and levels of such a charge include that rearrangement.", "In HSE06's charge +1 the stack's own anions have bonded to each other (O82–O105), which takes two holes. A level that makes such a bond may be the stack's own, and the search reaches it beside only some defects.", "In HSE06's charge +1 and 0 the atoms that have moved or rebonded reach nearly or right across the cell, so that form may need its own periodic images. ", "The defect may have further levels in its own layer's wider gap, since a charge whose orbital lies in the bands of amorphous InGaZnO₄ can't be kept on it here.", "A level within about 1 eV of an edge of amorphous Al₂O₃ may be that of a carrier which the glass traps by itself, beside the defect.", "In HSE06 the valence band of amorphous Al₂O₃ reaches into the gap of amorphous InGaZnO₄, to 0.36 eV, so a level or a Fermi level under that lies in that band."], "conventions": "Edges, levels and orbitals count from each functional's own valence edge of amorphous InGaZnO₄, where that layer comes nearest to the defect. A formation energy has the Fermi level there, and exchanges atoms with hcp Zn and fcc Al. A solid element has its r²SCAN structure, a dense k-mesh, and no spin unless it's Cr, Mn, Fe, Co or Ni. A hybrid's energy for a metal is a doubtful zero, as the program often warned there of an unstable state, and its search lowered Co and Ni by 0.1 to 0.3 eV an atom. Atoms keep their numbers in the clean stack. The near atoms' places count from the defect's centre, with z across the layers. Each is at its periodic image nearest that, so a bond may cross the cell's edge. An IAO charge is an atom's charge in our DFT code's intrinsic atomic orbitals. A distortion includes any shift of whole layers against each other, which so small a cell can exaggerate.", "the_site_in_the_clean_stack_in_HSE06": {"atoms": [{"atom": "Al169", "bonds_angstrom": ["O 1.700", "O 1.733", "O 1.752", "O 1.789"], "bond_angles_degrees": [100.1, 102.6, 107.6, 107.9, 114.3, 124.5], "iao_charge": 1.35}]}, "band_edges_eV": {"HSE06": {"amorphous InGaZnO₄": {"valence": 0.0, "conduction": 2.62}, "amorphous Al₂O₃": {"valence": 0.36, "conduction": 5.79}}, "HISS": {"amorphous InGaZnO₄": {"valence": 0.0, "conduction": 3.55}, "amorphous Al₂O₃": {"valence": 0.29, "conduction": 6.8}}, "TASK": {"amorphous InGaZnO₄": {"valence": 0.0, "conduction": 2.47}, "amorphous Al₂O₃": {"valence": 0.25, "conduction": 6.37}}, "r²SCAN": {"amorphous InGaZnO₄": {"valence": 0.0, "conduction": 1.51}, "amorphous Al₂O₃": {"valence": 0.33, "conduction": 4.7}}}, "lowest held charges as the Fermi level rises through the gap of amorphous InGaZnO₄": {"HSE06": ["+1", "−1"], "HISS": ["+1", "−1"], "TASK": ["0", "−1"], "r²SCAN": ["+1", "0", "−1"]}, "charge_transition_levels": [{"charges": "+1/0", "eV": {"HSE06": 1.35, "HISS": 1.98, "TASK": -0.15, "r²SCAN": 0.16}, "against amorphous InGaZnO₄": {"in the gap": ["HSE06", "HISS", "r²SCAN"], "under the valence edge": ["TASK"]}, "in_HSE06": {"both_charges_can_be_the_lowest": false, "mass_weighted_distortion_angstrom_root_u": 9.0, "note": "The two charges differ in their bonds, so the distortion and any relaxation energy include that rebonding, which may have a barrier.", "from the edges of amorphous InGaZnO₄, eV": {"over_valence": 1.35, "under_conduction": 1.27}, "from the edges of amorphous Al₂O₃, eV": {"over_valence": 1.0, "under_conduction": 4.44}}}, {"charges": "+1/−1", "eV": {"HSE06": 1.16, "HISS": 1.59, "TASK": 0.01, "r²SCAN": 0.22}, "against amorphous InGaZnO₄": {"in the gap": ["HSE06", "HISS", "TASK", "r²SCAN"]}, "in_HSE06": {"both_charges_can_be_the_lowest": true, "mass_weighted_distortion_angstrom_root_u": 18.2, "note": "The two charges differ in their bonds, so the distortion and any relaxation energy include that rebonding, which may have a barrier.", "from the edges of amorphous InGaZnO₄, eV": {"over_valence": 1.16, "under_conduction": 1.47}, "from the edges of amorphous Al₂O₃, eV": {"over_valence": 0.8, "under_conduction": 4.64}}}, {"charges": "0/−1", "eV": {"HSE06": 0.96, "HISS": 1.21, "TASK": 0.16, "r²SCAN": 0.28}, "against amorphous InGaZnO₄": {"in the gap": ["HSE06", "HISS", "TASK", "r²SCAN"]}, "in_HSE06": {"both_charges_can_be_the_lowest": false, "mass_weighted_distortion_angstrom_root_u": 11.4, "note": "The two charges differ in their bonds, so the distortion and any relaxation energy include that rebonding, which may have a barrier.", "from the edges of amorphous InGaZnO₄, eV": {"over_valence": 0.96, "under_conduction": 1.66}, "from the edges of amorphous Al₂O₃, eV": {"over_valence": 0.61, "under_conduction": 4.83}, "at the fixed atoms of charge 0": {"vertical_level_eV": 3.0, "relaxation_energy_eV": 2.04}}}], "U = E(q+1) + E(q−1) − 2E(q), in eV, by q": {"0": {"HSE06": -0.39, "HISS": -0.77, "TASK": 0.32, "r²SCAN": 0.12}}, "charge_states": [{"charge": "+1", "formation_energy_eV": {"HSE06": 4.61, "HISS": 4.42, "r²SCAN": 5.79}, "in_HSE06": {"net_spin_moment_mu_B": 0, "atoms": [{"atom": "Zn271", "bonds_angstrom": {"O113": 1.877, "O254": 1.88, "O119": 1.967, "O105": 2.251}, "bond_angles_degrees": [75.0, 95.7, 110.6, 114.8, 123.3, 124.3], "iao_charge": 1.55}, {"atom": "Ga14", "bonds_angstrom": {"O84": 1.814, "O264": 1.823, "O260": 1.937, "O115": 1.977}, "bond_angles_degrees": [80.1, 99.3, 106.0, 110.2, 125.7, 126.0], "iao_charge": 1.12, "iao_charge_in_the_clean_stack": 1.07}, {"atom": "O138", "bonds_angstrom": {"Ga3": 1.888, "Zn44": 2.012, "In38": 2.114}, "bond_angles_degrees": [92.7, 103.9, 122.2], "iao_charge": -0.95, "iao_charge_in_the_clean_stack": -0.88}, {"atom": "In40", "bonds_angstrom": {"O90": 2.06, "O130": 2.092, "O78": 2.13, "O246": 2.138, "O103": 2.259}, "iao_charge": 1.27, "iao_charge_in_the_clean_stack": 1.29}, {"atom": "O105", "bonds_angstrom": {"O82": 1.46, "Al149": 1.838, "Al153": 1.965, "Zn271": 2.251}, "bond_angles_degrees": [86.5, 92.4, 93.4, 121.3, 122.9, 138.3], "iao_charge": -0.49, "iao_charge_in_the_clean_stack": -0.9}, {"atom": "O82", "bonds_angstrom": {"O105": 1.46, "Al172": 1.967, "Al171": 2.04}, "bond_angles_degrees": [95.8, 105.4, 124.6], "iao_charge": -0.41, "iao_charge_in_the_clean_stack": -0.87}, {"atom": "Al153", "bonds_angstrom": {"O240": 1.766, "O202": 1.785, "O226": 1.792, "O254": 1.857, "O105": 1.965}, "iao_charge": 1.31, "iao_charge_in_the_clean_stack": 1.31}], "new_bonds_angstrom": {"Ga14–O115": 1.98, "O82–O105": 1.46, "O98–Al182": 2.01, "O105–Al153": 1.97, "O105–Zn271": 2.25, "O113–Zn271": 1.88, "O119–Zn271": 1.97, "Al146–O213": 2.15, "Al157–O230": 2.05, "Al163–O254": 2.08, "O254–Zn271": 1.88}, "broken_bonds_angstrom": {"Ga14–O138": 2.96, "In40–O105": 3.9, "O82–Al153": 2.37}, "largest_move_of_a_host_atom_angstrom": {"within 5 Å": 1.77, "beyond": 0.35}, "included_correction_for_periodic_images_eV": 0.1, "near_atoms_angstrom": {"Zn271": [0.02, 0.12, 0.12], "O119": [-0.1, 0.91, -1.68], "O113": [-1.65, 0.16, 0.97], "O254": [1.64, -0.2, 1.02], "O105": [0.23, -2.12, 0.15], "O133": [-0.2, 2.49, 1.23], "Al146": [-1.97, 1.92, 1.17], "Al153": [2.01, -2.02, 0.98], "Ga12": [1.59, 1.87, -1.81], "O268": [2.65, 0.15, -1.63], "Ga7": [-1.78, 1.72, -1.94], "Al180": [3.12, 0.41, 0.13], "O82": [-0.16, -2.94, 1.3], "O259": [2.45, 2.1, -0.06], "Al149": [-0.67, -3.18, -1.05], "Al182": [-3.2, -0.65, 1.19], "Al168": [1.26, 3.26, 0.5], "O226": [3.51, -1.47, 0.16], "O130": [-0.8, -2.65, -2.67], "O84": [-3.32, 0.62, -1.85], "O202": [1.91, -1.97, 2.76], "In40": [0.68, -1.58, -3.69], "O115": [-3.78, 1.22, 1.08], "O246": [2.07, -2.74, -2.55], "O240": [2.36, -3.75, 0.8], "Al171": [-2.03, -3.69, 1.6], "O90": [-0.09, 0.0, -4.75], "Ga14": [-4.54, 1.37, -0.74], "Al172": [0.72, -4.68, 1.01], "Ga3": [3.65, 0.44, -3.17], "O260": [5.01, 0.43, 0.15], "O103": [2.59, -0.63, -4.43], "O78": [0.95, -3.2, -5.05], "Zn44": [4.53, 3.08, -2.71], "O264": [-5.34, 2.99, -0.97], "O138": [5.27, 1.37, -3.46], "In38": [-5.36, 1.1, -5.52]}}, "higher_forms_without_the_electronic_search": {"HSE06": [{"eV_higher": 0.35, "net_spin_moment_mu_B": 0, "new_bonds_angstrom": {"O105–O130": 1.5, "O113–Zn271": 1.85, "O119–Zn271": 1.94, "O254–Zn271": 1.83}, "broken_bonds_angstrom": {"O82–Al171": 2.45}}], "r²SCAN": [{"eV_higher": 0.2, "net_spin_moment_mu_B": 0, "new_bonds_angstrom": {"O105–O130": 1.56, "O105–Zn271": 2.28, "O113–Zn271": 1.86, "O119–Zn271": 1.93, "O254–Zn271": 1.83}, "broken_bonds_angstrom": {"O82–Al171": 2.43}}]}}, {"charge": "0", "formation_energy_eV": {"HSE06": 5.96, "HISS": 6.41, "r²SCAN": 5.94}, "in_HSE06": {"net_spin_moment_mu_B": 1, "atoms": [{"atom": "Zn271", "bonds_angstrom": {"O113": 1.897, "O254": 1.929, "O105": 1.985, "O119": 1.986}, "bond_angles_degrees": [79.8, 108.5, 108.6, 113.8, 116.9, 125.3], "iao_charge": 1.56}, {"atom": "O82", "bonds_angstrom": {"Al172": 1.892, "Al171": 1.958, "Al176": 2.144, "Al153": 2.269}, "bond_angles_degrees": [84.5, 87.3, 97.6, 97.8, 100.2, 172.6], "iao_charge": -0.65, "iao_charge_in_the_clean_stack": -0.87}, {"atom": "O105", "bonds_angstrom": {"Al149": 1.75, "Al153": 1.867, "Zn271": 1.985}, "bond_angles_degrees": [97.5, 122.4, 132.0], "iao_charge": -0.78, "iao_charge_in_the_clean_stack": -0.9}, {"atom": "Ga14", "bonds_angstrom": {"O84": 1.816, "O264": 1.824, "O260": 1.935, "O115": 1.972}, "bond_angles_degrees": [80.8, 99.4, 106.0, 110.3, 124.4, 127.1], "iao_charge": 1.11, "iao_charge_in_the_clean_stack": 1.07}, {"atom": "O138", "bonds_angstrom": {"Ga3": 1.897, "Zn44": 2.034, "In38": 2.119}, "bond_angles_degrees": [92.1, 104.2, 120.7], "iao_charge": -0.96, "iao_charge_in_the_clean_stack": -0.88}, {"atom": "In39", "bonds_angstrom": {"O218": 2.036, "O102": 2.074, "O70": 2.083, "O261": 2.238, "O117": 2.449}, "iao_charge": 1.24, "iao_charge_in_the_clean_stack": 1.25}, {"atom": "O72", "bonds_angstrom": {"Ga1": 1.835, "Ga2": 1.867, "In21": 2.437}, "bond_angles_degrees": [109.9, 116.5, 117.3], "iao_charge": -0.8, "iao_charge_in_the_clean_stack": -0.8}, {"atom": "In40", "bonds_angstrom": {"O90": 2.076, "O130": 2.091, "O246": 2.14, "O78": 2.145, "O103": 2.253}, "iao_charge": 1.28, "iao_charge_in_the_clean_stack": 1.29}], "new_bonds_angstrom": {"Ga14–O115": 1.97, "In39–O117": 2.45, "O82–Al176": 2.14, "O98–Al182": 2.03, "O105–Al153": 1.87, "O105–Zn271": 1.98, "O113–Zn271": 1.9, "O119–Zn271": 1.99, "Al146–O213": 2.21, "Al157–O230": 2.04, "Al163–O254": 1.97, "O254–Zn271": 1.93}, "broken_bonds_angstrom": {"Ga14–O138": 2.94, "In39–O72": 3.1, "In40–O105": 3.33}, "largest_move_of_a_host_atom_angstrom": {"within 5 Å": 1.32, "beyond": 0.57}, "hirshfeld_spins": {"O82": 0.45, "O105": 0.43}, "hyperfine_couplings_MHz": [{"atom": "O82", "isotope": "O-17", "isotropic": -92.7, "principal_values": [-256.0, -11.3, -10.7]}, {"atom": "O105", "isotope": "O-17", "isotropic": -48.7, "principal_values": [-205.4, 29.0, 30.4]}, {"atom": "O228", "isotope": "O-17", "isotropic": -6.2, "principal_values": [-19.0, 0.1, 0.2]}, {"atom": "O221", "isotope": "O-17", "isotropic": -5.1, "principal_values": [-14.3, -0.6, -0.5]}], "localised_orbitals": [{"eV": 2.43, "spin": "down", "filling": 0.0, "share_on_the_near_atoms": 0.85, "largest_shares": {"O82": 0.41, "O105": 0.4}}], "included_correction_for_periodic_images_eV": 0.0, "near_atoms_angstrom": {"Zn271": [0.0, 0.0, 0.0], "O113": [-1.66, 0.18, 0.91], "O254": [1.58, -0.14, 1.09], "O105": [0.51, -1.88, -0.36], "O119": [-0.12, 0.96, -1.73], "O133": [-0.24, 2.56, 1.23], "Al153": [1.87, -2.02, 0.92], "Al146": [-1.96, 1.93, 1.12], "Ga12": [1.58, 1.9, -1.81], "O268": [2.62, 0.18, -1.6], "Al180": [3.06, 0.43, 0.17], "Ga7": [-1.78, 1.74, -1.98], "O259": [2.42, 2.13, -0.06], "Al149": [-0.62, -3.06, -1.0], "O82": [-0.14, -2.98, 1.36], "Al182": [-3.21, -0.62, 1.18], "Al168": [1.22, 3.29, 0.48], "O84": [-3.34, 0.67, -1.86], "O130": [-0.81, -2.68, -2.68], "In40": [0.67, -1.59, -3.67], "O115": [-3.79, 1.26, 1.07], "O246": [2.1, -2.77, -2.61], "Al171": [-1.97, -3.63, 1.59], "Al176": [0.47, -2.82, 3.41], "O90": [-0.11, 0.0, -4.76], "Al172": [0.68, -4.65, 0.98], "Ga3": [3.63, 0.44, -3.13], "O102": [-1.87, 2.36, -3.77], "Ga14": [-4.57, 1.39, -0.73], "O260": [4.99, 0.46, 0.16], "O103": [2.58, -0.63, -4.4], "Ga2": [-1.66, 0.94, -5.02], "O117": [-1.52, 5.2, -2.58], "O78": [0.94, -3.19, -5.07], "Zn44": [4.53, 3.1, -2.73], "O264": [-5.35, 3.02, -0.97], "O138": [5.27, 1.34, -3.43], "In39": [-2.27, 4.18, -4.68], "O72": [-1.5, 1.89, -6.62], "O218": [-0.67, 5.05, -5.58], "Ga1": [0.2, 2.22, -7.23], "In38": [-5.35, 1.07, -5.5], "O70": [-3.63, -5.27, -4.42], "O261": [-3.16, 4.39, -6.72], "In21": [-2.92, 1.16, -8.46]}}, "higher_forms_without_the_electronic_search": {"HSE06": [{"eV_higher": 0.04, "net_spin_moment_mu_B": 1, "new_bonds_angstrom": {"Ga14–O115": 1.92, "O82–Al176": 1.96, "O105–Al153": 1.89, "O105–Zn271": 1.92, "O113–Zn271": 1.92, "O119–Zn271": 1.91, "O134–Al182": 1.79, "O254–Zn271": 1.91}, "broken_bonds_angstrom": {"Ga14–O138": 3.02, "In39–O72": 2.74, "In40–O105": 3.14, "O82–Al149": 2.54, "O115–Al182": 3.03, "O134–Al179": 2.61, "Al188–O229": 2.69}}], "r²SCAN": [{"eV_higher": 0.22, "net_spin_moment_mu_B": 1, "new_bonds_angstrom": {"O105–Zn271": 1.89, "O113–Zn271": 1.88, "O119–Zn271": 1.96, "O254–Zn271": 1.86}}]}}, {"charge": "−1", "formation_energy_eV": {"HSE06": 6.92, "HISS": 7.61, "r²SCAN": 6.22}, "in_HSE06": {"net_spin_moment_mu_B": 0, "atoms": [{"atom": "Zn271", "bonds_angstrom": {"O254": 1.918, "O105": 1.925, "O113": 1.943, "O119": 1.967}, "bond_angles_degrees": [82.5, 102.3, 109.0, 113.0, 117.0, 132.6], "iao_charge": 1.55}, {"atom": "Ga14", "bonds_angstrom": {"O84": 1.832, "O264": 1.839, "O115": 1.908, "O260": 1.933}, "bond_angles_degrees": [84.3, 98.9, 107.0, 110.5, 122.1, 127.0], "iao_charge": 1.1, "iao_charge_in_the_clean_stack": 1.07}, {"atom": "O138", "bonds_angstrom": {"Ga3": 1.915, "Zn44": 2.048, "In38": 2.115, "Zn59": 2.293}, "bond_angles_degrees": [87.3, 90.5, 99.6, 105.6, 119.4, 147.9], "iao_charge": -0.98, "iao_charge_in_the_clean_stack": -0.88}, {"atom": "In22", "bonds_angstrom": {"O231": 2.063, "O203": 2.082, "O131": 2.149, "O64": 2.164, "O77": 2.206}, "iao_charge": 1.25, "iao_charge_in_the_clean_stack": 1.23}, {"atom": "O65", "bonds_angstrom": {"Ga19": 1.815, "Zn46": 1.977, "In35": 2.259}, "bond_angles_degrees": [99.2, 122.9, 137.6], "iao_charge": -0.99, "iao_charge_in_the_clean_stack": -0.95}, {"atom": "In25", "bonds_angstrom": {"O229": 2.083, "O106": 2.09, "O225": 2.116, "O122": 2.145}, "bond_angles_degrees": [82.8, 90.3, 92.3, 113.7, 115.3, 130.8], "iao_charge": 1.3, "iao_charge_in_the_clean_stack": 1.31}, {"atom": "O117", "bonds_angstrom": {"Ga8": 1.894, "In39": 2.24, "In31": 2.328}, "bond_angles_degrees": [87.7, 118.9, 125.7], "iao_charge": -0.81, "iao_charge_in_the_clean_stack": -0.82}, {"atom": "In37", "bonds_angstrom": {"O203": 2.058, "O261": 2.104, "O242": 2.126, "O68": 2.204, "O218": 2.447}, "iao_charge": 1.2, "iao_charge_in_the_clean_stack": 1.18}], "new_bonds_angstrom": {"Ga14–O115": 1.91, "In37–O218": 2.45, "In39–O117": 2.24, "Zn59–O138": 2.29, "O82–Al176": 2.01, "O105–Al153": 1.86, "O105–Zn271": 1.93, "O113–Zn271": 1.94, "O119–Zn271": 1.97, "O134–Al182": 1.82, "Al163–O254": 1.97, "O254–Zn271": 1.92}, "broken_bonds_angstrom": {"Ga14–O138": 3.03, "In22–O65": 3.04, "In25–O117": 2.53, "In37–O100": 2.99, "In39–O72": 3.31, "In40–O105": 2.96, "O115–Al182": 2.99, "Al188–O229": 2.65}, "largest_move_of_a_host_atom_angstrom": {"within 5 Å": 1.15, "beyond": 0.74}, "included_correction_for_periodic_images_eV": -0.01, "near_atoms_angstrom": {"Zn271": [0.1, 0.02, -0.23], "O113": [-1.68, 0.16, 0.54], "O254": [1.48, -0.11, 1.09], "O105": [0.72, -1.75, -0.68], "O119": [-0.07, 1.08, -1.88], "Al153": [1.71, -1.99, 0.86], "O133": [-0.32, 2.55, 1.26], "Al146": [-1.99, 1.88, 0.95], "Al182": [-2.71, -1.23, 0.59], "Al180": [3.03, 0.48, 0.26], "O268": [2.66, 0.28, -1.56], "Al149": [-0.52, -2.9, -0.99], "Ga12": [1.64, 2.0, -1.81], "O259": [2.39, 2.19, -0.03], "Ga7": [-1.78, 1.78, -2.06], "O82": [-0.15, -2.96, 1.42], "Al168": [1.15, 3.32, 0.52], "O225": [-2.18, 2.87, -0.61], "O84": [-3.34, 0.72, -1.86], "O115": [-3.76, 1.52, 1.08], "Ga14": [-4.53, 1.44, -0.67], "Ga3": [3.63, 0.45, -3.11], "O260": [5.02, 0.52, 0.22], "Zn59": [-4.29, -0.51, -3.14], "O229": [-1.31, -5.23, 1.18], "In25": [-2.48, 4.95, -0.34], "Ga8": [0.25, 5.18, -2.07], "In31": [-2.41, -3.75, -3.45], "O122": [-3.91, 4.27, 1.11], "O117": [-1.54, 5.23, -2.67], "Zn44": [4.61, 3.07, -2.77], "O106": [-3.86, -4.75, -1.22], "O264": [-5.36, 3.05, -0.97], "O138": [5.32, 1.28, -3.46], "In39": [-2.31, 4.28, -4.55], "O218": [-0.75, 4.94, -5.79], "In38": [-5.35, 1.03, -5.54], "O261": [-3.28, 4.35, -6.53], "O68": [0.33, 3.61, -8.38], "In37": [-1.72, 4.3, -7.94], "O242": [-1.92, -4.59, -7.99], "O203": [-2.75, 3.11, -9.27], "O64": [-4.98, 4.85, -9.04], "In22": [-4.05, 3.85, -10.72], "O231": [5.49, 2.39, -10.77], "In35": [3.7, 2.82, -11.71], "Zn46": [-4.84, 4.12, 11.12], "O131": [-4.52, -5.14, -11.31], "O77": [-2.82, 3.39, -12.49], "O65": [4.94, 4.24, 12.67], "Ga19": [5.14, -5.01, -12.57]}}, "change of HSE06's formation energy in a cell of twice the area, eV": 0.09, "higher_forms_without_the_electronic_search": {"HSE06": [{"eV_higher": 0.12, "net_spin_moment_mu_B": 0, "new_bonds_angstrom": {"Ga14–O115": 1.97, "In37–O218": 2.42, "In39–O117": 2.21, "O82–Al176": 2.05, "O98–Al182": 2.06, "O105–Al153": 1.88, "O105–Zn271": 1.93, "O113–Zn271": 1.91, "O119–Zn271": 1.99, "Al146–O213": 2.17, "Al157–O230": 2.07, "Al163–O254": 1.95, "O254–Zn271": 1.95}, "broken_bonds_angstrom": {"Ga14–O138": 2.93, "In22–O65": 3.1, "In25–O117": 2.67, "In37–O100": 2.99, "In39–O72": 3.28, "In40–O105": 2.77}}], "r²SCAN": [{"eV_higher": 0.07, "net_spin_moment_mu_B": 0, "new_bonds_angstrom": {"Ga14–O115": 1.99, "In37–O218": 2.42, "In39–O117": 2.23, "O82–Al176": 2.14, "O98–Al182": 2.07, "O105–Al153": 1.91, "O105–Zn271": 1.94, "O113–Zn271": 1.91, "O119–Zn271": 1.98, "Al146–O213": 2.19, "Al157–O230": 2.09, "Al163–O254": 1.96, "O254–Zn271": 1.94}, "broken_bonds_angstrom": {"Ga14–O138": 2.83, "In22–O65": 3.04, "In25–O117": 2.56, "In37–O100": 2.92, "In39–O72": 3.28, "In40–O105": 2.59}}, {"eV_higher": 0.17, "net_spin_moment_mu_B": 0, "new_bonds_angstrom": {"In37–O218": 2.46, "In39–O117": 2.21, "O105–Al153": 1.94, "O105–Zn271": 1.94, "O113–Zn271": 1.88, "O119–Zn271": 1.98, "Al157–O230": 2.28, "Al163–O254": 1.98, "O254–Zn271": 1.93}, "broken_bonds_angstrom": {"In22–O65": 2.99, "In25–O117": 2.72, "In37–O100": 2.75, "In39–O72": 3.23}}]}}], "to_add_to_HSE06's_formation_energies_eV": {"with Al from amorphous Al₂O₃ that is in equilibrium with the element O": -7.49}, "agreement_of_the_functionals": {"formation_energies_of_one_sign": "3 of 3"}, "run_times": ["r²SCAN relaxation in our DFT code, 16 runs (270 atoms): 71 to 2,528 s each on 16 vCPUs (AMD EPYC, AMD EPYC 9755, Intel Xeon).", "search of the defect's forms with the learned potential PET-MAD, 2 runs (270 atoms): 230 to 336 s each on 16 vCPUs (AMD EPYC).", "r²SCAN single point with a search for lower states in our DFT code, 5 runs (270 atoms): 135 to 302 s each on 16 vCPUs (AMD EPYC, Intel Xeon).", "r²SCAN rough single points on the proposed forms in our DFT code, 4 runs (270 atoms): 51 to 370 s each on 16 vCPUs (AMD EPYC, Intel Xeon).", "relaxations with a learned potential, and not DFT, 6 runs (270 atoms): 5 to 22 s each on one shared H100.", "HSE06 relaxation in our DFT code (270 atoms): 19 s on one H200.", "HSE06 single point with a search for lower states in our DFT code (270 atoms): 35 s on one H200.", "HSE06 relaxation in our DFT code, 4 runs (270 atoms): 429 to 2,464 s each on 16 vCPUs (AMD EPYC, Intel Xeon).", "HSE06 relaxation in our DFT code, 3 runs (270 atoms): 547 to 1,808 s each on 32 vCPUs (AMD EPYC, Intel Xeon).", "HSE06 single point with a search for lower states in our DFT code, 4 runs (270 atoms): 37 to 104 s each on one H100.", "HISS single point with a search for lower states in our DFT code, 4 runs (270 atoms): 53 to 63 s each on one H100.", "TASK single point with a search for lower states in our DFT code, 3 runs (270 atoms): 13 to 15 s each on one H100.", "TASK single point with a search for lower states in our DFT code (270 atoms): 129 s on 16 vCPUs (AMD EPYC).", "r²SCAN relaxation in our DFT code (270 atoms): 14 s on one H100.", "HSE06 relaxation in our DFT code (540 atoms): 555 s on 60 vCPUs (Intel Xeon).", "HSE06 relaxation in our DFT code, 3 runs (540 atoms): 43 to 116 s each on one H100."]}